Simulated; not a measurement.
{"formula": "Ba2RhPd3Ge4", "space_group": "P-4m2", "property": "orbital make-up of the electronic states", "method": {"name": "r²SCAN, with Löwdin's projections of the states", "program": "our DFT code", "known_error": "In our tests on 61 crystals, our DFT code and VASP agreed within 0.05 eV on a centre and 1 point on a share nine times in ten, but another choice of orbitals often changes a share by 10 to 60% of itself, and typically moves a centre by 0.1 eV, or by 0.3 for an early metal's d and 0.7 for a metal's p."}, "notes": ["Our DFT code projects the states on free atoms' orbitals, made orthogonal by Löwdin's method, and our own script averages over energy, so counts and shares are approximate.", "A shell's centre is the mean energy of the middle 80% of its filled states, over all its element's atoms, and its marks are the means around their 10% and 90% points. Its count includes its share of the bonds, so a formally empty shell has one too.", "Energies are from the Fermi level, and states are counted down to −12 eV, or −17 for Ba 5p, Ge 4s and Ge 4p. A shell may have gaps between its marks, so its centre is a mean and needn't be a level. Weight in a distant band can pull a mark far out, and the centre too.", "Densities of states are of both spins, and are converged to about 5%, except beside narrow peaks and in dips. Those at the Fermi level are averaged over about 0.1 eV, so beside a steep edge they take in its tail.", "The rest of the states lies in shells that aren't named, such as most elements' outer s, or in no orbital, as between the atoms. Most metals' empty p shells aren't projected on, so their neighbours' counts and shares take in part of that weight.", "The empty d shell of Ba is projected on for the shares, and not for the counts.", "The d shell of Ba is wide enough to take in part of the neighbours' states, so its weight at the Fermi level can be too high.", "These states are calculated without spin–orbit coupling, which would split Ba 5p."], "structure": {"cell": {"a": 4.431, "c": 10.678}, "sites": [["Ba", "2g", 0, 0.5, 0.2539], ["Rh", "1a", 0, 0, 0], ["Pd", "1b", 0.5, 0.5, 0], ["Pd", "2g", 0, 0.5, 0.6218], ["Ge", "1c", 0.5, 0.5, 0.5], ["Ge", "1d", 0, 0, 0.5], ["Ge", "2g", 0, 0.5, 0.8873]], "relaxed_in": "r²SCAN", "starting_structure": "a calculated one from the Alexandria database"}, "values": {"filled_shells": {"Ba 5p": {"electrons_per_atom": 6.0, "centre_eV": -13.28, "lower_mark_eV": -13.5, "upper_mark_eV": -11.8}, "Rh 4d": {"electrons_per_atom": 8.4, "centre_eV": -2.56, "lower_mark_eV": -4.3, "upper_mark_eV": -1.1}, "Pd 4d": {"electrons_per_atom": 9.3, "centre_eV": -3.4, "lower_mark_eV": -4.7, "upper_mark_eV": -1.9}, "Ge 4s": {"electrons_per_atom": 1.6, "centre_eV": -8.51, "lower_mark_eV": -10.0, "upper_mark_eV": -2.7}, "Ge 4p": {"electrons_per_atom": 2.9, "centre_eV": -2.92, "lower_mark_eV": -6.0, "upper_mark_eV": -0.4}}, "states_at_the_fermi_level_per_eV_per_atom": 0.59, "mean_states_per_eV_per_atom_in_ranges_from_the_fermi_level": {"−1.5 to 0 eV": 0.52, "−0.3 to 0 eV": 0.63, "0 to 0.3 eV": 0.52, "0 to 1.5 eV": 0.47}, "shares_at_the_fermi_level_percent": {"Ge 4p": 41, "Rh 4d": 17, "Ba 5d": 16, "Pd 4d": 15, "Ge 4s": 3, "the rest": 7}, "states_at_the_fermi_level_per_eV_per_atom_of_its_element": {"Ba 5d": 0.48, "Rh 4d": 0.97, "Pd 4d": 0.3, "Ge 4s": 0.045, "Ge 4p": 0.61}}, "ground_state": {"method": "r²SCAN", "program": "our DFT code", "energy_above_hull_meV_per_atom": 72, "magnetic_order": "none"}, "notes_on_the_results": {"notes": ["Within 1.5 eV of the Fermi level the density of states, per eV and atom and averaged over about 0.1 eV, is highest (0.68) at −0.30 eV. Within 1.5 eV of the Fermi level it is lowest (0.33) at +1.40 eV."]}, "run_times": {"this_property": ["Our DFT code, r²SCAN single point with density of states, 2 runs (10 atoms, 256 k-points, 1,350-point k-mesh for the density of states): 53 to 55 s each on 16 vCPUs (Intel Xeon).", "Of these, the runs added for the analysis of the shells (methods run: r²SCAN) used 15 vCPU-minutes.", "Of these, the runs added for the analysis of the Fermi level (methods run: r²SCAN) used 14 vCPU-minutes.", "A calculation may also rest on runs that weren't added for it."]}}